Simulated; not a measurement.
{"formula": "Lu6RuO12", "space_group": "R-3", "property": "band gap", "method": {"name": "HSE06, without phonons or spin–orbit coupling", "program": "The DFT code, with its own PAW data", "known_error": "In our one test on a magnet of a 4d or 5d metal HSE06's gap was about 2 eV wider than the measured one, and in 44 magnetic insulators of 3d metals it missed by 0.7 eV on average."}, "notes": ["The remaining notes are on the crystal's structure and ground state.", "Without a U, r²SCAN can turn an insulating oxide or halide with moments into a metal.", "r²SCAN can give a metal moments that are too large, or that the real one lacks, and can choose the wrong order."], "caution": "Some of these results are doubtful; see the notes after them.", "values": {"band_gap_eV": 0.48, "gap_type": null, "least_direct_gap_eV": null}, "structure": {"cell": {"a": 9.555, "c": 9.088}, "sites": [["Lu", "18f", 0.0435, 0.2567, 0.6452], ["Ru", "3a", 0, 0, 0], ["O", "18f", 0.0326, 0.2217, 0.3992], ["O", "18f", 0.0391, 0.1894, 0.8874]], "relaxed_in": "r²SCAN", "starting_structure": "a guess, made by putting other elements into another crystal's structure, and relaxing or resizing it with learned potentials"}, "ground_state": {"method": "r²SCAN", "program": "dft", "energy_above_hull_meV_per_atom": 3, "band_gap_eV": 0.0, "magnetic_order": "ferromagnetic"}, "notes_on_the_results": {"notes": ["By itself the majority spin has a gap of 0.48 eV, and the minority spin one of 1.43.", "The band edges were sought over the whole zone, but the least direct gap wasn't.", "HSE06's state is the lowest that the DFT code found in a search among other orbitals, spin states and valences, in the ground state's cell and magnetic order.", "It lies 9.1 meV per atom below the state that HSE06 reaches without a search, which has no gap.", "Its electrons have less symmetry than the structure, which wasn't relaxed in that state.", "A distortion would probably widen the gap.", "The search can miss a lower state, and doesn't try orders of the charges or orbitals that need a larger cell.", "The gap is from a k-mesh of 81 points, and changes by under 1% on one of 288.", "HSE06 can hold up moments and open a false gap in a compound of a 4d or 5d metal that is really a metal, as many ruthenates and molybdates are.", "The remaining notes are on the crystal's structure and ground state.", "The Ru ions lie on a symmetry axis and, by a rough count from the net moment, may have their d level partly filled. Uniform strains that split it led to no clearly lower state, but no run started from a Jahn–Teller distortion that alternates from ion to ion. So r²SCAN could have missed a gap that needs such a distortion, or an order of the orbitals or charges.", "The ground state's Fermi level lies about 0.1 eV below a gap of about 1.1 eV, with 1 hole between them for every 19 atoms.", "The ground state leaves out spin–orbit coupling, which is strong on Ru, and can change or remove the moments, and with them the order and any gap."]}, "run_times": {"this_property": ["HSE06 single point (19 atoms, 81 k-points, spin-polarised): 4.4 min on 16 vCPUs (Intel Xeon).", "HSE06 search for a lower state of the electrons (19 atoms, 81 k-points, spin-polarised): 68 min on 16 vCPUs (Intel Xeon).", "HSE06 single point with a search for the band edges (19 atoms, 81 k-points, spin-polarised): 4.5 min on 16 vCPUs (Intel Xeon).", "HSE06 single point with a search for the band edges, on a denser k-mesh (19 atoms, 288 k-points, spin-polarised): 18 min on 16 vCPUs (Intel Xeon).", "Together these used 25 vCPU-hours."]}}